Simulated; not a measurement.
{"material": "amorphous La₂Ti₂O₇ on GaN", "family": "amorphous insulators on GaN and silicon carbide", "design": {"channel": "GaN", "host": "Ti", "guest": "La", "share": 0.5, "nitrogen": 0}, "what": "one periodic stack of amorphous La₂Ti₂O₇ and GaN(0001), with two interfaces", "formula": "Ga120La18Ti18H18N120O72", "method": "Quenched from the melt with the learned potential PET-MAD, and partly relaxed in r²SCAN with the channel's inner planes held. The barriers use this stack's line-up, HSE06 edges for the channel, and dielectric-dependent PBE0 edges for the vibrating glass. The channel is two mirrored halves, whose backs are capped with hydrogen and face each other across a gap.", "check_against_measurements": {"summary": "Barriers for holes were compared with 18 photoemission values from three groups, mostly of simple oxides on GaN. A change of insulator within one group's values was 0.63 eV off, against 1.03 eV for predicting no change, but among the metal oxides alone it was hardly better than predicting no change. Barriers for electrons failed the same check (1.6 eV off, no better than no change), and oxynitrides, the interface's own dipole and the other properties are unchecked.", "properties": {"barrier for holes": {"bar": "missed, with an error in a change of 0.63 eV, where 0.5 was allowed and predicting no change gives 1.03", "least_change_taken_as_resolved": "0.65 eV"}}, "failed": {"barrier for electrons": "an error in a change of 1.63 eV, against a bar of 0.50 and 1.60 for predicting no change"}}, "known_limit": "Against 12 measured cases on GaN and SiC, ten of this method's conduction edges were within about 0.8 eV, as often high as low. MgO's was about 3 eV too low, and that of an oxide of Al and Ti 1.5 eV too high. So a change in the barrier for electrons between insulators was no better than predicting none.", "caveats": ["By our own rule, a cell is partly crystallised if its cations' strongest Bragg peak is over half a perfect crystal's. Glassy ones have 0.15 to 0.4 of it, and some lie between.", "The hybrid's gaps of these glasses can miss those of real films by about 2 eV either way. Silica's is 9.9 eV against a measured 8.9 (Afanas'ev and Stesmans, 2000), and MgO's barriers on GaN are 2.3 eV for holes and 0.1 for electrons, against a measured 1.2 and 2.8 (Supardan and colleagues, 2019)."], "against_photoemission": "This very pair wasn't compared. In the check's La₂O₃ on GaN, the barrier for holes is 0.97 eV below one group's measured value. In the check's TiO₂ on GaN, the insulator's conduction edge over the channel's valence edge is 0.53 eV above one group's measured value, and the barrier for holes is 0.34 eV above one group's measured value. This design may miss by another amount.", "quench_ps": 13.8, "partly_crystallised": false, "strongest_bragg_peak_of_the_cations": 0.242, "barriers_ev": {"electrons": 1.315, "holes": 0.619}, "r2scan_gap_at_one_k_point_ev": 2.345, "largest_force_left_ev_angstrom": 0.285, "structure_from_learned_potential": {"lattice_angstrom": [[9.567, 5.524, 0.0], [-9.567, 5.524, 0.0], [0.0, 0.0, 46.332]], "sites_fractional": [["Ga", 0.9982, 0.4986, 0.6049], ["Ga", 0.161, 0.8288, 0.6043], ["Ga", 0.9999, 0.0002, 0.6046], ["Ga", 0.1637, 0.3306, 0.6055], ["Ga", 0.3318, 0.6708, 0.6076], ["Ga", 0.3333, 0.1618, 0.6066], ["Ga", 0.499, 0.4982, 0.6086], ["Ga", 0.6655, 0.8399, 0.6039], ["Ga", 0.5011, 0.0007, 0.6047], ["Ga", 0.6673, 0.334, 0.603], ["Ga", 0.8325, 0.664, 0.6021], ["Ga", 0.8347, 0.1694, 0.6039], ["N", 0.164, 0.6642, 0.5915], ["N", 0.331, 0.995, 0.5919], ["N", 0.1693, 0.1664, 0.5921], ["N", 0.3332, 0.501, 0.5941], ["N", 0.4968, 0.8327, 0.5913], ["N", 0.4981, 0.3331, 0.5924], ["N", 0.6633, 0.6679, 0.5929], ["N", 0.8346, 0.003, 0.5909], ["N", 0.6666, 0.1662, 0.5908], ["N", 0.8333, 0.4982, 0.5899], ["N", 0.9983, 0.8345, 0.5908], ["N", 0.0003, 0.3343, 0.591], ["Ga", 0.1667, 0.6661, 0.5495], ["Ga", 0.3331, 0.9996, 0.5496], ["Ga", 0.1676, 0.167, 0.5497], ["Ga", 0.3338, 0.5006, 0.5508], ["Ga", 0.4988, 0.8328, 0.5493], ["Ga", 0.4992, 0.3336, 0.5499], ["Ga", 0.6651, 0.6662, 0.5498], ["Ga", 0.8337, 0.0005, 0.549], ["Ga", 0.6666, 0.1663, 0.5489], ["Ga", 0.8339, 0.4994, 0.5484], ["Ga", 0.0004, 0.8341, 0.5488], ["Ga", 0.0004, 0.3338, 0.5491], ["N", 0.0, 0.5, 0.5357], ["N", 0.1667, 0.8333, 0.5357], ["N", 0.0, 0.0, 0.5357], ["N", 0.1667, 0.3333, 0.5357], ["N", 0.3333, 0.6667, 0.5357], ["N", 0.3333, 0.1667, 0.5357], ["N", 0.5, 0.5, 0.5357], ["N", 0.6667, 0.8333, 0.5357], ["N", 0.5, 0.0, 0.5357], ["N", 0.6667, 0.3333, 0.5357], ["N", 0.8333, 0.6667, 0.5357], ["N", 0.8333, 0.1667, 0.5357], ["Ga", 0.0, 0.5, 0.4935], ["Ga", 0.1667, 0.8333, 0.4935], ["Ga", 0.0, 0.0, 0.4935], ["Ga", 0.1667, 0.3333, 0.4935], ["Ga", 0.3333, 0.6667, 0.4935], ["Ga", 0.3333, 0.1667, 0.4935], ["Ga", 0.5, 0.5, 0.4935], ["Ga", 0.6667, 0.8333, 0.4935], ["Ga", 0.5, 0.0, 0.4935], ["Ga", 0.6667, 0.3333, 0.4935], ["Ga", 0.8333, 0.6667, 0.4935], ["Ga", 0.8333, 0.1667, 0.4935], ["N", 0.1667, 0.6667, 0.4796], ["N", 0.3333, 1.0, 0.4796], ["N", 0.1667, 0.1667, 0.4796], ["N", 0.3333, 0.5, 0.4796], ["N", 0.5, 0.8333, 0.4796], ["N", 0.5, 0.3333, 0.4796], ["N", 0.6667, 0.6667, 0.4796], ["N", 0.8333, 1.0, 0.4796], ["N", 0.6667, 0.1667, 0.4796], ["N", 0.8333, 0.5, 0.4796], ["N", 0.0, 0.8333, 0.4796], ["N", 1.0, 0.3333, 0.4796], ["Ga", 0.1667, 0.6667, 0.4374], ["Ga", 0.3333, 1.0, 0.4374], ["Ga", 0.1667, 0.1667, 0.4374], ["Ga", 0.3333, 0.5, 0.4374], ["Ga", 0.5, 0.8333, 0.4374], ["Ga", 0.5, 0.3333, 0.4374], ["Ga", 0.6667, 0.6667, 0.4374], ["Ga", 0.8333, 1.0, 0.4374], ["Ga", 0.6667, 0.1667, 0.4374], ["Ga", 0.8333, 0.5, 0.4374], ["Ga", 0.0, 0.8333, 0.4374], ["Ga", 1.0, 0.3333, 0.4374], ["N", 0.0, 0.5, 0.4236], ["N", 0.1667, 0.8333, 0.4236], ["N", 0.0, 0.0, 0.4236], ["N", 0.1667, 0.3333, 0.4236], ["N", 0.3333, 0.6667, 0.4236], ["N", 0.3333, 0.1667, 0.4236], ["N", 0.5, 0.5, 0.4236], ["N", 0.6667, 0.8333, 0.4236], ["N", 0.5, 0.0, 0.4236], ["N", 0.6667, 0.3333, 0.4236], ["N", 0.8333, 0.6667, 0.4236], ["N", 0.8333, 0.1667, 0.4236], ["Ga", 0.0, 0.5, 0.3814], ["Ga", 0.1667, 0.8333, 0.3814], ["Ga", 0.0, 0.0, 0.3814], ["Ga", 0.1667, 0.3333, 0.3814], ["Ga", 0.3333, 0.6667, 0.3814], ["Ga", 0.3333, 0.1667, 0.3814], ["Ga", 0.5, 0.5, 0.3814], ["Ga", 0.6667, 0.8333, 0.3814], ["Ga", 0.5, 0.0, 0.3814], ["Ga", 0.6667, 0.3333, 0.3814], ["Ga", 0.8333, 0.6667, 0.3814], ["Ga", 0.8333, 0.1667, 0.3814], ["N", 0.1667, 0.6667, 0.3675], ["N", 0.3333, 1.0, 0.3675], ["N", 0.1667, 0.1667, 0.3675], ["N", 0.3333, 0.5, 0.3675], ["N", 0.5, 0.8333, 0.3675], ["N", 0.5, 0.3333, 0.3675], ["N", 0.6667, 0.6667, 0.3675], ["N", 0.8333, 1.0, 0.3675], ["N", 0.6667, 0.1667, 0.3675], ["N", 0.8333, 0.5, 0.3675], ["N", 0.0, 0.8333, 0.3675], ["N", 1.0, 0.3333, 0.3675], ["H", 0.3333, 1.0, 0.3455], ["H", 0.1667, 0.1667, 0.3455], ["H", 0.3333, 0.5, 0.3455], ["H", 0.5, 0.8333, 0.3455], ["H", 0.6667, 0.6667, 0.3455], ["H", 0.6667, 0.1667, 0.3455], ["H", 0.8333, 0.5, 0.3455], ["H", 0.0, 0.8333, 0.3455], ["H", 1.0, 0.3333, 0.3455], ["Ga", 0.0019, 0.5034, 0.9987], ["Ga", 0.1726, 0.8352, 0.0074], ["Ga", 0.9885, 0.989, 0.9992], ["Ga", 0.1745, 0.338, 0.9978], ["Ga", 0.3375, 0.6685, 0.0015], ["Ga", 0.3379, 0.1762, 0.9954], ["Ga", 0.5088, 0.5035, 0.0005], ["Ga", 0.6622, 0.8364, 0.0029], ["Ga", 0.5052, 0.0025, 0.9979], ["Ga", 0.6688, 0.3332, 0.9969], ["Ga", 0.8354, 0.6703, 0.0074], ["Ga", 0.8457, 0.1678, 0.9995], ["N", 0.1661, 0.6655, 0.0147], ["N", 0.338, 0.007, 0.0114], ["N", 0.1632, 0.1622, 0.0112], ["N", 0.3409, 0.5028, 0.014], ["N", 0.4966, 0.8383, 0.0158], ["N", 0.5043, 0.3318, 0.0133], ["N", 0.6712, 0.6725, 0.0155], ["N", 0.8316, 0.9978, 0.0155], ["N", 0.6732, 0.1686, 0.0118], ["N", 0.8337, 0.5007, 0.0131], ["N", 0.0051, 0.8329, 0.0159], ["N", 0.0083, 0.3416, 0.013], ["Ga", 0.1663, 0.6645, 0.057], ["Ga", 0.337, 0.0042, 0.0558], ["Ga", 0.1667, 0.1665, 0.0544], ["Ga", 0.3339, 0.4996, 0.0559], ["Ga", 0.4993, 0.8345, 0.0569], ["Ga", 0.5007, 0.3325, 0.0553], ["Ga", 0.6652, 0.667, 0.0575], ["Ga", 0.8334, 0.0002, 0.0567], ["Ga", 0.668, 0.1668, 0.0548], ["Ga", 0.8329, 0.4975, 0.0563], ["Ga", 0.0006, 0.835, 0.0582], ["Ga", 0.0017, 0.3341, 0.0554], ["N", 0.0, 0.5, 0.0699], ["N", 0.1667, 0.8333, 0.0699], ["N", 0.0, 0.0, 0.0699], ["N", 0.1667, 0.3333, 0.0699], ["N", 0.3333, 0.6667, 0.0699], ["N", 0.3333, 0.1667, 0.0699], ["N", 0.5, 0.5, 0.0699], ["N", 0.6667, 0.8333, 0.0699], ["N", 0.5, 0.0, 0.0699], ["N", 0.6667, 0.3333, 0.0699], ["N", 0.8333, 0.6667, 0.0699], ["N", 0.8333, 0.1667, 0.0699], ["Ga", 0.0, 0.5, 0.1121], ["Ga", 0.1667, 0.8333, 0.1121], ["Ga", 0.0, 0.0, 0.1121], ["Ga", 0.1667, 0.3333, 0.1121], ["Ga", 0.3333, 0.6667, 0.1121], ["Ga", 0.3333, 0.1667, 0.1121], ["Ga", 0.5, 0.5, 0.1121], ["Ga", 0.6667, 0.8333, 0.1121], ["Ga", 0.5, 0.0, 0.1121], ["Ga", 0.6667, 0.3333, 0.1121], ["Ga", 0.8333, 0.6667, 0.1121], ["Ga", 0.8333, 0.1667, 0.1121], ["N", 0.1667, 0.6667, 0.1259], ["N", 0.3333, 1.0, 0.1259], ["N", 0.1667, 0.1667, 0.1259], ["N", 0.3333, 0.5, 0.1259], ["N", 0.5, 0.8333, 0.1259], ["N", 0.5, 0.3333, 0.1259], ["N", 0.6667, 0.6667, 0.1259], ["N", 0.8333, 1.0, 0.1259], ["N", 0.6667, 0.1667, 0.1259], ["N", 0.8333, 0.5, 0.1259], ["N", 0.0, 0.8333, 0.1259], ["N", 1.0, 0.3333, 0.1259], ["Ga", 0.1667, 0.6667, 0.1682], ["Ga", 0.3333, 1.0, 0.1682], ["Ga", 0.1667, 0.1667, 0.1682], ["Ga", 0.3333, 0.5, 0.1682], ["Ga", 0.5, 0.8333, 0.1682], ["Ga", 0.5, 0.3333, 0.1682], ["Ga", 0.6667, 0.6667, 0.1682], ["Ga", 0.8333, 1.0, 0.1682], ["Ga", 0.6667, 0.1667, 0.1682], ["Ga", 0.8333, 0.5, 0.1682], ["Ga", 0.0, 0.8333, 0.1682], ["Ga", 1.0, 0.3333, 0.1682], ["N", 0.0, 0.5, 0.182], ["N", 0.1667, 0.8333, 0.182], ["N", 0.0, 0.0, 0.182], ["N", 0.1667, 0.3333, 0.182], ["N", 0.3333, 0.6667, 0.182], ["N", 0.3333, 0.1667, 0.182], ["N", 0.5, 0.5, 0.182], ["N", 0.6667, 0.8333, 0.182], ["N", 0.5, 0.0, 0.182], ["N", 0.6667, 0.3333, 0.182], ["N", 0.8333, 0.6667, 0.182], ["N", 0.8333, 0.1667, 0.182], ["Ga", 0.0, 0.5, 0.2242], ["Ga", 0.1667, 0.8333, 0.2242], ["Ga", 0.0, 0.0, 0.2242], ["Ga", 0.1667, 0.3333, 0.2242], ["Ga", 0.3333, 0.6667, 0.2242], ["Ga", 0.3333, 0.1667, 0.2242], ["Ga", 0.5, 0.5, 0.2242], ["Ga", 0.6667, 0.8333, 0.2242], ["Ga", 0.5, 0.0, 0.2242], ["Ga", 0.6667, 0.3333, 0.2242], ["Ga", 0.8333, 0.6667, 0.2242], ["Ga", 0.8333, 0.1667, 0.2242], ["N", 0.1667, 0.6667, 0.238], ["N", 0.3333, 1.0, 0.238], ["N", 0.1667, 0.1667, 0.238], ["N", 0.3333, 0.5, 0.238], ["N", 0.5, 0.8333, 0.238], ["N", 0.5, 0.3333, 0.238], ["N", 0.6667, 0.6667, 0.238], ["N", 0.8333, 1.0, 0.238], ["N", 0.6667, 0.1667, 0.238], ["N", 0.8333, 0.5, 0.238], ["N", 0.0, 0.8333, 0.238], ["N", 1.0, 0.3333, 0.238], ["H", 0.3333, 1.0, 0.2601], ["H", 0.1667, 0.1667, 0.2601], ["H", 0.3333, 0.5, 0.2601], ["H", 0.5, 0.8333, 0.2601], ["H", 0.6667, 0.6667, 0.2601], ["H", 0.6667, 0.1667, 0.2601], ["H", 0.8333, 0.5, 0.2601], ["H", 0.0, 0.8333, 0.2601], ["H", 1.0, 0.3333, 0.2601], ["O", 0.4239, 0.0477, 0.8487], ["O", 0.2976, 0.2798, 0.9058], ["La", 0.7707, 0.1475, 0.9256], ["La", 0.3254, 0.9118, 0.6746], ["O", 0.1257, 0.2018, 0.6962], ["La", 0.4167, 0.1569, 0.8966], ["O", 0.8942, 0.534, 0.8532], ["Ti", 0.5388, 0.7638, 0.7245], ["O", 0.9803, 0.4886, 0.6454], ["O", 0.8224, 0.4888, 0.6896], ["O", 0.9421, 0.8089, 0.7905], ["Ti", 0.0234, 0.3479, 0.8026], ["O", 0.7191, 0.8676, 0.8034], ["O", 0.6837, 0.3302, 0.6432], ["O", 0.3192, 0.6894, 0.6467], ["O", 0.7133, 0.3381, 0.9578], ["O", 0.3311, 0.1042, 0.7049], ["O", 0.1284, 0.3105, 0.6451], ["O", 0.3188, 0.6866, 0.9632], ["Ti", 0.9431, 0.4999, 0.7186], ["O", 0.7438, 0.5686, 0.777], ["O", 0.4326, 0.5702, 0.9231], ["O", 0.8749, 0.3938, 0.9057], ["O", 0.8164, 0.7261, 0.841], ["O", 0.1935, 0.9959, 0.9015], ["La", 0.7059, 0.7141, 0.6695], ["O", 0.7769, 0.1468, 0.876], ["La", 0.361, 0.4561, 0.7853], ["La", 0.7623, 0.9377, 0.8633], ["Ti", 0.4308, 0.1832, 0.8226], ["O", 0.3476, 0.7476, 0.9097], ["O", 0.5676, 0.5112, 0.9636], ["O", 0.4031, 0.2876, 0.8491], ["La", 0.025, 0.6417, 0.8082], ["O", 0.9719, 0.3611, 0.7014], ["O", 0.7788, 0.3481, 0.741], ["O", 0.132, 0.8072, 0.6445], ["Ti", 0.8444, 0.4827, 0.9351], ["Ti", 0.7309, 0.397, 0.7762], ["O", 0.5672, 0.4052, 0.9112], ["O", 0.2781, 0.1029, 0.8024], ["O", 0.9905, 0.6189, 0.7486], ["Ti", 0.5639, 0.8532, 0.7841], ["O", 0.6563, 0.2967, 0.8608], ["La", 0.8207, 0.1566, 0.7328], ["La", 0.0937, 0.114, 0.9343], ["O", 0.9916, 0.0096, 0.6447], ["O", 0.9785, 0.3356, 0.8413], ["La", 0.6389, 0.5009, 0.8622], ["Ti", 0.8364, 0.3465, 0.8645], ["La", 0.1753, 0.4975, 0.9274], ["Ti", 0.4405, 0.6753, 0.8863], ["Ti", 0.3749, 0.8702, 0.8391], ["O", 0.6878, 0.1831, 0.6882], ["Ti", 0.745, 0.7084, 0.8062], ["Ti", 0.9987, 0.1444, 0.6659], ["La", 0.9097, 0.7759, 0.7403], ["O", 0.5674, 0.2821, 0.7942], ["Ti", 0.82, 0.332, 0.6655], ["O", 0.6163, 0.6876, 0.8813], ["La", 0.0493, 0.0565, 0.7973], ["O", 0.9414, 0.9096, 0.9634], ["O", 0.5222, 0.0091, 0.6448], ["O", 0.2914, 0.5239, 0.8731], ["O", 0.9367, 0.77, 0.6899], ["O", 0.3528, 0.1418, 0.6455], ["O", 0.6989, 0.7625, 0.7202], ["O", 0.3099, 0.3057, 0.7463], ["O", 0.4315, 0.8786, 0.8014], ["O", 0.0723, 0.013, 0.7442], ["O", 0.4875, 0.8173, 0.8563], ["La", 0.4981, 0.2984, 0.6749], ["O", 0.8361, 0.6477, 0.6414], ["O", 0.1539, 0.5206, 0.7918], ["O", 0.8318, 0.0399, 0.6894], ["O", 0.1683, 0.3031, 0.8113], ["O", 0.6728, 0.8727, 0.6438], ["O", 0.9989, 0.5273, 0.9586], ["O", 0.2174, 0.3615, 0.9592], ["O", 0.4775, 0.6901, 0.7636], ["O", 0.8406, 0.1817, 0.6452], ["O", 0.8665, 0.6409, 0.9187], ["O", 0.1033, 0.6451, 0.6943], ["O", 0.4234, 0.6128, 0.7052], ["La", 0.0199, 0.8211, 0.8787], ["Ti", 0.6647, 0.0104, 0.6684], ["O", 0.8959, 0.9155, 0.9009], ["O", 0.6073, 0.8043, 0.9653], ["O", 0.5355, 0.8931, 0.6957], ["O", 0.5653, 0.5708, 0.8148], ["Ti", 0.4326, 0.4055, 0.9346], ["La", 0.7271, 0.7468, 0.9318], ["La", 0.2136, 0.508, 0.677], ["O", 0.5147, 0.4944, 0.6491], ["O", 0.6224, 0.8948, 0.9138], ["O", 0.1874, 0.7786, 0.843], ["O", 0.9009, 0.1576, 0.9629], ["La", 0.1577, 0.2763, 0.8644], ["O", 0.9443, 0.2, 0.7759], ["O", 0.5084, 0.9941, 0.9572], ["O", 0.0043, 0.0375, 0.846], ["Ti", 0.2147, 0.1534, 0.7243], ["Ti", 0.982, 0.6695, 0.666], ["Ti", 0.4747, 0.8257, 0.9417], ["O", 0.3521, 0.2091, 0.9562], ["O", 0.8679, 0.4022, 0.7976], ["O", 0.0364, 0.2587, 0.908], ["O", 0.6222, 0.9513, 0.7517]]}, "structure_after_r2scan": {"lattice_angstrom": [[9.567, 5.524, 0.0], [-9.567, 5.524, 0.0], [0.0, 0.0, 46.332]], "sites_fractional": [["Ga", 0.999, 0.4991, 0.6054], ["Ga", 0.1618, 0.8293, 0.6051], ["Ga", 0.0006, 0.0004, 0.605], ["Ga", 0.1641, 0.3302, 0.6064], ["Ga", 0.3324, 0.6707, 0.6077], ["Ga", 0.3349, 0.1627, 0.607], ["Ga", 0.5013, 0.5008, 0.6094], ["Ga", 0.6663, 0.8406, 0.604], ["Ga", 0.5013, 0.0004, 0.6054], ["Ga", 0.6689, 0.3341, 0.6035], ["Ga", 0.8333, 0.6646, 0.603], ["Ga", 0.8356, 0.1693, 0.6047], ["N", 0.1644, 0.6649, 0.5917], ["N", 0.3317, 0.9955, 0.5922], ["N", 0.1699, 0.1665, 0.5925], ["N", 0.3337, 0.5004, 0.5944], ["N", 0.4975, 0.8333, 0.5913], ["N", 0.5001, 0.3346, 0.5928], ["N", 0.665, 0.6691, 0.5929], ["N", 0.8362, 0.0039, 0.591], ["N", 0.6674, 0.1658, 0.5912], ["N", 0.8343, 0.4991, 0.5902], ["N", 0.9993, 0.8347, 0.5911], ["N", 0.0012, 0.3345, 0.5914], ["Ga", 0.1666, 0.6663, 0.5498], ["Ga", 0.3332, 0.9995, 0.5499], ["Ga", 0.1676, 0.1671, 0.5501], ["Ga", 0.3338, 0.5004, 0.5511], ["Ga", 0.4988, 0.833, 0.5495], ["Ga", 0.4995, 0.334, 0.5503], ["Ga", 0.6653, 0.6663, 0.5501], ["Ga", 0.834, 0.0008, 0.5492], ["Ga", 0.6667, 0.1661, 0.5492], ["Ga", 0.834, 0.4997, 0.5488], ["Ga", 0.0005, 0.8341, 0.5492], ["Ga", 0.0005, 0.3338, 0.5495], ["N", 0.0, 0.5, 0.5357], ["N", 0.1667, 0.8333, 0.5357], ["N", 0.0, 0.0, 0.5357], ["N", 0.1667, 0.3333, 0.5357], ["N", 0.3333, 0.6667, 0.5357], ["N", 0.3333, 0.1667, 0.5357], ["N", 0.5, 0.5, 0.5357], ["N", 0.6667, 0.8333, 0.5357], ["N", 0.5, 0.0, 0.5357], ["N", 0.6667, 0.3333, 0.5357], ["N", 0.8333, 0.6667, 0.5357], ["N", 0.8333, 0.1667, 0.5357], ["Ga", 0.0, 0.5, 0.4935], ["Ga", 0.1667, 0.8333, 0.4935], ["Ga", 0.0, 0.0, 0.4935], ["Ga", 0.1667, 0.3333, 0.4935], ["Ga", 0.3333, 0.6667, 0.4935], ["Ga", 0.3333, 0.1667, 0.4935], ["Ga", 0.5, 0.5, 0.4935], ["Ga", 0.6667, 0.8333, 0.4935], ["Ga", 0.5, 0.0, 0.4935], ["Ga", 0.6667, 0.3333, 0.4935], ["Ga", 0.8333, 0.6667, 0.4935], ["Ga", 0.8333, 0.1667, 0.4935], ["N", 0.1667, 0.6667, 0.4796], ["N", 0.3333, 1.0, 0.4796], ["N", 0.1667, 0.1667, 0.4796], ["N", 0.3333, 0.5, 0.4796], ["N", 0.5, 0.8333, 0.4796], ["N", 0.5, 0.3333, 0.4796], ["N", 0.6667, 0.6667, 0.4796], ["N", 0.8333, 1.0, 0.4796], ["N", 0.6667, 0.1667, 0.4796], ["N", 0.8333, 0.5, 0.4796], ["N", 0.0, 0.8333, 0.4796], ["N", 1.0, 0.3333, 0.4796], ["Ga", 0.1667, 0.6667, 0.4374], ["Ga", 0.3333, 1.0, 0.4374], ["Ga", 0.1667, 0.1667, 0.4374], ["Ga", 0.3333, 0.5, 0.4374], ["Ga", 0.5, 0.8333, 0.4374], ["Ga", 0.5, 0.3333, 0.4374], ["Ga", 0.6667, 0.6667, 0.4374], ["Ga", 0.8333, 1.0, 0.4374], ["Ga", 0.6667, 0.1667, 0.4374], ["Ga", 0.8333, 0.5, 0.4374], ["Ga", 0.0, 0.8333, 0.4374], ["Ga", 1.0, 0.3333, 0.4374], ["N", 0.0, 0.5, 0.4236], ["N", 0.1667, 0.8333, 0.4236], ["N", 0.0, 0.0, 0.4236], ["N", 0.1667, 0.3333, 0.4236], ["N", 0.3333, 0.6667, 0.4236], ["N", 0.3333, 0.1667, 0.4236], ["N", 0.5, 0.5, 0.4236], ["N", 0.6667, 0.8333, 0.4236], ["N", 0.5, 0.0, 0.4236], ["N", 0.6667, 0.3333, 0.4236], ["N", 0.8333, 0.6667, 0.4236], ["N", 0.8333, 0.1667, 0.4236], ["Ga", 0.0, 0.5, 0.3814], ["Ga", 0.1667, 0.8333, 0.3814], ["Ga", 0.0, 0.0, 0.3814], ["Ga", 0.1667, 0.3333, 0.3814], ["Ga", 0.3333, 0.6667, 0.3814], ["Ga", 0.3333, 0.1667, 0.3814], ["Ga", 0.5, 0.5, 0.3814], ["Ga", 0.6667, 0.8333, 0.3814], ["Ga", 0.5, 0.0, 0.3814], ["Ga", 0.6667, 0.3333, 0.3814], ["Ga", 0.8333, 0.6667, 0.3814], ["Ga", 0.8333, 0.1667, 0.3814], ["N", 0.1667, 0.6667, 0.3675], ["N", 0.3333, 1.0, 0.3675], ["N", 0.1667, 0.1667, 0.3675], ["N", 0.3333, 0.5, 0.3675], ["N", 0.5, 0.8333, 0.3675], ["N", 0.5, 0.3333, 0.3675], ["N", 0.6667, 0.6667, 0.3675], ["N", 0.8333, 1.0, 0.3675], ["N", 0.6667, 0.1667, 0.3675], ["N", 0.8333, 0.5, 0.3675], ["N", 0.0, 0.8333, 0.3675], ["N", 1.0, 0.3333, 0.3675], ["H", 0.3333, 1.0, 0.3455], ["H", 0.1667, 0.1667, 0.3455], ["H", 0.3333, 0.5, 0.3455], ["H", 0.5, 0.8333, 0.3455], ["H", 0.6667, 0.6667, 0.3455], ["H", 0.6667, 0.1667, 0.3455], ["H", 0.8333, 0.5, 0.3455], ["H", 0.0, 0.8333, 0.3455], ["H", 1.0, 0.3333, 0.3455], ["Ga", 0.9957, 0.5041, 0.9971], ["Ga", 0.173, 0.835, 0.0076], ["Ga", 0.98, 0.98, 0.0012], ["Ga", 0.1724, 0.3376, 0.9974], ["Ga", 0.3342, 0.6668, 0.0013], ["Ga", 0.3348, 0.1724, 0.9963], ["Ga", 0.5078, 0.5026, 0.0008], ["Ga", 0.6581, 0.8328, 0.0017], ["Ga", 0.5027, 0.0029, 0.9975], ["Ga", 0.669, 0.3362, 0.9964], ["Ga", 0.8403, 0.6907, 0.9997], ["Ga", 0.8434, 0.1646, 0.9989], ["N", 0.1628, 0.663, 0.0142], ["N", 0.3382, 0.0067, 0.0122], ["N", 0.1578, 0.1592, 0.0106], ["N", 0.3381, 0.501, 0.0139], ["N", 0.4938, 0.8377, 0.0153], ["N", 0.5019, 0.3305, 0.0133], ["N", 0.6684, 0.6716, 0.0151], ["N", 0.8265, 0.9952, 0.0158], ["N", 0.6728, 0.1691, 0.0112], ["N", 0.8321, 0.5104, 0.011], ["N", 0.0102, 0.8356, 0.0175], ["N", 0.0047, 0.3412, 0.0119], ["Ga", 0.1655, 0.6638, 0.0566], ["Ga", 0.3366, 0.0036, 0.0559], ["Ga", 0.1656, 0.1658, 0.0543], ["Ga", 0.3341, 0.4997, 0.0558], ["Ga", 0.4995, 0.8345, 0.0564], ["Ga", 0.5008, 0.3327, 0.0552], ["Ga", 0.667, 0.6673, 0.0564], ["Ga", 0.832, 0.9996, 0.0568], ["Ga", 0.6679, 0.1672, 0.0544], ["Ga", 0.8328, 0.5016, 0.0544], ["Ga", 0.9996, 0.8332, 0.0583], ["Ga", 0.0011, 0.3347, 0.0547], ["N", 0.0, 0.5, 0.0699], ["N", 0.1667, 0.8333, 0.0699], ["N", 0.0, 0.0, 0.0699], ["N", 0.1667, 0.3333, 0.0699], ["N", 0.3333, 0.6667, 0.0699], ["N", 0.3333, 0.1667, 0.0699], ["N", 0.5, 0.5, 0.0699], ["N", 0.6667, 0.8333, 0.0699], ["N", 0.5, 0.0, 0.0699], ["N", 0.6667, 0.3333, 0.0699], ["N", 0.8333, 0.6667, 0.0699], ["N", 0.8333, 0.1667, 0.0699], ["Ga", 0.0, 0.5, 0.1121], ["Ga", 0.1667, 0.8333, 0.1121], ["Ga", 0.0, 0.0, 0.1121], ["Ga", 0.1667, 0.3333, 0.1121], ["Ga", 0.3333, 0.6667, 0.1121], ["Ga", 0.3333, 0.1667, 0.1121], ["Ga", 0.5, 0.5, 0.1121], ["Ga", 0.6667, 0.8333, 0.1121], ["Ga", 0.5, 0.0, 0.1121], ["Ga", 0.6667, 0.3333, 0.1121], ["Ga", 0.8333, 0.6667, 0.1121], ["Ga", 0.8333, 0.1667, 0.1121], ["N", 0.1667, 0.6667, 0.1259], ["N", 0.3333, 1.0, 0.1259], ["N", 0.1667, 0.1667, 0.1259], ["N", 0.3333, 0.5, 0.1259], ["N", 0.5, 0.8333, 0.1259], ["N", 0.5, 0.3333, 0.1259], ["N", 0.6667, 0.6667, 0.1259], ["N", 0.8333, 1.0, 0.1259], ["N", 0.6667, 0.1667, 0.1259], ["N", 0.8333, 0.5, 0.1259], ["N", 0.0, 0.8333, 0.1259], ["N", 1.0, 0.3333, 0.1259], ["Ga", 0.1667, 0.6667, 0.1682], ["Ga", 0.3333, 1.0, 0.1682], ["Ga", 0.1667, 0.1667, 0.1682], ["Ga", 0.3333, 0.5, 0.1682], ["Ga", 0.5, 0.8333, 0.1682], ["Ga", 0.5, 0.3333, 0.1682], ["Ga", 0.6667, 0.6667, 0.1682], ["Ga", 0.8333, 1.0, 0.1682], ["Ga", 0.6667, 0.1667, 0.1682], ["Ga", 0.8333, 0.5, 0.1682], ["Ga", 0.0, 0.8333, 0.1682], ["Ga", 1.0, 0.3333, 0.1682], ["N", 0.0, 0.5, 0.182], ["N", 0.1667, 0.8333, 0.182], ["N", 0.0, 0.0, 0.182], ["N", 0.1667, 0.3333, 0.182], ["N", 0.3333, 0.6667, 0.182], ["N", 0.3333, 0.1667, 0.182], ["N", 0.5, 0.5, 0.182], ["N", 0.6667, 0.8333, 0.182], ["N", 0.5, 0.0, 0.182], ["N", 0.6667, 0.3333, 0.182], ["N", 0.8333, 0.6667, 0.182], ["N", 0.8333, 0.1667, 0.182], ["Ga", 0.0, 0.5, 0.2242], ["Ga", 0.1667, 0.8333, 0.2242], ["Ga", 0.0, 0.0, 0.2242], ["Ga", 0.1667, 0.3333, 0.2242], ["Ga", 0.3333, 0.6667, 0.2242], ["Ga", 0.3333, 0.1667, 0.2242], ["Ga", 0.5, 0.5, 0.2242], ["Ga", 0.6667, 0.8333, 0.2242], ["Ga", 0.5, 0.0, 0.2242], ["Ga", 0.6667, 0.3333, 0.2242], ["Ga", 0.8333, 0.6667, 0.2242], ["Ga", 0.8333, 0.1667, 0.2242], ["N", 0.1667, 0.6667, 0.238], ["N", 0.3333, 1.0, 0.238], ["N", 0.1667, 0.1667, 0.238], ["N", 0.3333, 0.5, 0.238], ["N", 0.5, 0.8333, 0.238], ["N", 0.5, 0.3333, 0.238], ["N", 0.6667, 0.6667, 0.238], ["N", 0.8333, 1.0, 0.238], ["N", 0.6667, 0.1667, 0.238], ["N", 0.8333, 0.5, 0.238], ["N", 0.0, 0.8333, 0.238], ["N", 1.0, 0.3333, 0.238], ["H", 0.3333, 1.0, 0.2601], ["H", 0.1667, 0.1667, 0.2601], ["H", 0.3333, 0.5, 0.2601], ["H", 0.5, 0.8333, 0.2601], ["H", 0.6667, 0.6667, 0.2601], ["H", 0.6667, 0.1667, 0.2601], ["H", 0.8333, 0.5, 0.2601], ["H", 0.0, 0.8333, 0.2601], ["H", 1.0, 0.3333, 0.2601], ["O", 0.4175, 0.0482, 0.8608], ["O", 0.2815, 0.266, 0.9075], ["La", 0.7775, 0.1401, 0.9228], ["La", 0.3256, 0.9177, 0.676], ["O", 0.1192, 0.1917, 0.6986], ["La", 0.4029, 0.1293, 0.9103], ["O", 0.8916, 0.5232, 0.8525], ["Ti", 0.5294, 0.7589, 0.7272], ["O", 0.9822, 0.4884, 0.6457], ["O", 0.8217, 0.488, 0.6902], ["O", 0.9346, 0.8159, 0.7915], ["Ti", 0.018, 0.3276, 0.8025], ["O", 0.7054, 0.862, 0.8073], ["O", 0.6883, 0.3303, 0.6433], ["O", 0.321, 0.6872, 0.6466], ["O", 0.6995, 0.3297, 0.957], ["O", 0.3428, 0.1133, 0.7055], ["O", 0.1303, 0.3071, 0.646], ["O", 0.3126, 0.6814, 0.963], ["Ti", 0.9385, 0.4954, 0.7198], ["O", 0.7673, 0.5609, 0.784], ["O", 0.4238, 0.5659, 0.9219], ["O", 0.8433, 0.3741, 0.9029], ["O", 0.8088, 0.7244, 0.8438], ["O", 0.1751, 0.9807, 0.9094], ["La", 0.7197, 0.7314, 0.6704], ["O", 0.7609, 0.1376, 0.8733], ["La", 0.3581, 0.4617, 0.7868], ["La", 0.746, 0.9271, 0.8619], ["Ti", 0.4551, 0.1915, 0.8294], ["O", 0.3301, 0.7425, 0.91], ["O", 0.5538, 0.507, 0.963], ["O", 0.4048, 0.3037, 0.8466], ["La", 0.0122, 0.6216, 0.8085], ["O", 0.9703, 0.36, 0.7006], ["O", 0.7835, 0.3481, 0.742], ["O", 0.1351, 0.81, 0.6452], ["Ti", 0.8252, 0.4696, 0.9326], ["Ti", 0.7236, 0.3797, 0.7788], ["O", 0.5481, 0.39, 0.9116], ["O", 0.2982, 0.0586, 0.8123], ["O", 0.9932, 0.6201, 0.7486], ["Ti", 0.5657, 0.8675, 0.7863], ["O", 0.6469, 0.2891, 0.8498], ["La", 0.8278, 0.1552, 0.7334], ["La", 0.0831, 0.1116, 0.9355], ["O", 0.99, 0.006, 0.6451], ["O", 0.9753, 0.319, 0.8418], ["La", 0.6338, 0.4957, 0.8641], ["Ti", 0.8247, 0.3323, 0.8598], ["La", 0.1676, 0.4983, 0.9265], ["Ti", 0.4228, 0.679, 0.8844], ["Ti", 0.3631, 0.892, 0.8392], ["O", 0.6894, 0.1805, 0.6884], ["Ti", 0.7456, 0.7093, 0.8085], ["Ti", 0.0002, 0.1416, 0.6669], ["La", 0.9019, 0.768, 0.7424], ["O", 0.5545, 0.2727, 0.7935], ["Ti", 0.8248, 0.3315, 0.6662], ["O", 0.5971, 0.6851, 0.8793], ["La", 0.0995, 0.0583, 0.7977], ["O", 0.8881, 0.8364, 0.9707], ["O", 0.5191, 0.0072, 0.6455], ["O", 0.2697, 0.5192, 0.8748], ["O", 0.939, 0.7721, 0.6914], ["O", 0.3564, 0.1466, 0.6458], ["O", 0.6777, 0.7341, 0.7215], ["O", 0.2911, 0.277, 0.753], ["O", 0.4567, 0.9248, 0.8036], ["O", 0.0893, 0.9934, 0.7449], ["O", 0.4567, 0.8073, 0.8541], ["La", 0.5071, 0.3067, 0.6745], ["O", 0.8392, 0.6519, 0.6422], ["O", 0.1418, 0.5022, 0.791], ["O", 0.8303, 0.0314, 0.6896], ["O", 0.1704, 0.2949, 0.8124], ["O", 0.6739, 0.8761, 0.6434], ["O", 0.9848, 0.5167, 0.9562], ["O", 0.217, 0.36, 0.9586], ["O", 0.4682, 0.7004, 0.7674], ["O", 0.8431, 0.1812, 0.6458], ["O", 0.8357, 0.6216, 0.9154], ["O", 0.1038, 0.6471, 0.6943], ["O", 0.3904, 0.6072, 0.7122], ["La", 0.0226, 0.842, 0.8761], ["Ti", 0.6628, 0.0094, 0.6693], ["O", 0.8806, 0.9257, 0.9034], ["O", 0.6032, 0.8149, 0.964], ["O", 0.5371, 0.887, 0.6962], ["O", 0.5667, 0.5671, 0.814], ["Ti", 0.4163, 0.4045, 0.9343], ["La", 0.7046, 0.7342, 0.9302], ["La", 0.2113, 0.5114, 0.6775], ["O", 0.5208, 0.5027, 0.6496], ["O", 0.601, 0.8891, 0.9116], ["O", 0.1747, 0.785, 0.8409], ["O", 0.896, 0.1347, 0.9632], ["La", 0.1566, 0.2708, 0.8646], ["O", 0.9502, 0.1849, 0.7755], ["O", 0.4894, 0.9929, 0.9563], ["O", 0.0218, 0.0245, 0.8478], ["Ti", 0.2165, 0.1456, 0.7257], ["Ti", 0.9844, 0.6715, 0.6675], ["Ti", 0.4628, 0.8259, 0.9411], ["O", 0.34, 0.1913, 0.957], ["O", 0.8555, 0.3706, 0.7998], ["O", 0.0242, 0.253, 0.9087], ["O", 0.6322, 0.9514, 0.752]]}, "definitions": "The barrier for holes is the channel's valence edge less the insulator's, and that for electrons is the insulator's conduction edge less the channel's. By our own rule, the glass's valence edge passes over one filled level for every 20 anions, which in oxides usually puts it 0.2 to 0.7 eV under the highest, and with nitrogen can put it further. Its conduction edge passes over up to as many empty levels that are spread over fewer than ten atoms.", "run_times": ["r²SCAN and HSE06 on the channel's crystal (4 atoms): 11 s on 16 vCPUs (Intel Xeon).", "melt, quench and vibrations of the glass with PET-MAD, 6 runs (99 atoms): 1,944 to 2,293 s each on 4 vCPUs (AMD EPYC).", "r²SCAN relaxation of the glass in the DFT code, 6 runs (99 atoms): 175 to 718 s each on 16 vCPUs (AMD EPYC, Intel Xeon).", "levels of the glass in the DFT code, once with HSE06 and twice with dielectric-dependent PBE0, 6 runs (99 atoms): 275 to 429 s each on 16 vCPUs (AMD EPYC, Intel Xeon).", "melt and quench of the insulator on the channel with PET-MAD, 10 runs (276 atoms): 981 to 1,899 s each on 16 vCPUs (AMD EPYC).", "r²SCAN relaxation of the stack in the DFT code, 10 runs (366 atoms): 310 to 1,060 s each on 16 vCPUs (AMD EPYC, Intel Xeon)."]}